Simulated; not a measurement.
{"formula": "CaWB4", "space_group": "P6/mmm", "property": "plasma frequency and Fermi velocity", "method": {"name": "r²SCAN", "program": "The DFT code and BoltzTraP2 26.3.1", "known_error": "In our tests on 28 metals, its plasma frequencies missed the measured ones by 13% in the median and were mostly too high, most of all in the magnets Fe and FeSn, at 1.7 and 2.6 times the measured."}, "notes": ["BoltzTraP2 interpolated the bands from 4303 irreducible k-points. The sums over the Fermi surface are at 300 K, without spin–orbit coupling. The plasma frequency is Drude's, unscreened. All electrons are taken to have one mean free path λ, which isn't calculated. Correlations that make electrons heavier are left out."], "structure": {"cell": {"a": 3.058, "c": 7.393}, "sites": [["Ca", "1a", 0, 0, 0], ["W", "1b", 0, 0, 0.5], ["B", "4h", "1/3", "2/3", 0.2776]], "relaxed_in": "r²SCAN", "starting_structure": "a calculated one from the Open Quantum Materials Database"}, "values": {"plasma_frequency_eV": 4.85, "rms_fermi_velocity_1e5_m_per_s": 7.26, "resistivity_times_mean_free_path_1e-16_ohm_m2": 15.5, "lowest_plasma_frequency_eV": 2.72, "highest_plasma_frequency_eV": 5.62, "resistivity_times_mean_free_path_along_best_axis_1e-16_ohm_m2": 11.8, "resistivity_times_mean_free_path_along_worst_axis_1e-16_ohm_m2": 41.7}, "ground_state": {"method": "r²SCAN", "program": "dft", "energy_above_hull_meV_per_atom": 83, "magnetic_order": "none"}, "notes_on_the_results": {"notes": ["The plasma frequency is 5.62 eV in the ab plane and 2.72 along c, with a root mean square of 4.85. On their own k-mesh, these sums have 0.17 states per eV and atom at the Fermi level.", "The resistivity times λ is 11.8 × 10⁻¹⁶ Ω m² in the ab plane and 41.7 along c, with a harmonic mean of 15.5."]}, "run_times": {"this_property": ["r²SCAN single point with band energies, 6 runs (6 atoms, 1,014 k-points): from 8 s to 12 s (both of those: bands at 320 k-points) on 4 vCPUs (Intel Xeon), summing to 60 s.", "r²SCAN single point with band energies, 4 runs (6 atoms, 1,014 k-points): from 5 s (bands at 637 k-points) to 12 s (bands at 2,152 k-points) on 16 vCPUs, summing to 29 s.", "BoltzTraP2, band interpolation and Boltzmann transport, 4 runs (6 atoms, 2 bands): from 8 s (108 irreducible k-points) to 24 s (1,690 irreducible k-points) on 4 vCPUs (Intel Xeon), summing to 50 s.", "BoltzTraP2, band interpolation and Boltzmann transport (6 atoms, 2 bands, 4,303 irreducible k-points): 1.9 min on 32 vCPUs (Intel Xeon).", "Together these used 77 vCPU-minutes."]}}